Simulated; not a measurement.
{"formula": "Na2Te2O5", "space_group": "C2/c", "property": "point defect", "of": {"defect": "Na on Te's site", "site": ["Te", "8f", 0.06, 0.4954, 0.1779]}, "method": {"name": "r²SCAN supercell at one k-point, searched from several starting structures in PBEsol, relaxed in VASP, given its energies by single points in our DFT code, corrected for its size, and set against HSE06's band edges", "program": "VASP 6.6.1 for the supercells' structures, with our DFT code for their energies, our DFT code for the band edges and the permittivity, and pydefect 0.10.1 for the correction", "known_error": "This sort of defect wasn't checked systematically, but donors' levels deeper than 0.1 eV were 0.4 eV from measured ones on average, and anion vacancies' 0.6 eV, and localised holes were up to 0.8 eV too deep; formation energies were 0.5 eV off for Schottky and Frenkel pairs, nearly all in halides, and a like calculation of neutral oxygen vacancies was 0.8 eV off. All those tests but the oxygen vacancies' had VASP's energies for the supercells, and not our DFT code's. The cells weren't relaxed again in our DFT code, which would usually change the energies only slightly."}, "notes": ["The remaining notes are on the crystal's structure and ground state.", "The gap in r²SCAN is typically 20 to 30% too narrow, by our tests."], "caution": "Some of these results are doubtful; see the notes after them.", "values": {"host_band_gap_eV": 4.09, "stable_charges": [1, -1, -2, -3], "further_charges_may_be_stable": true, "transition_levels": [{"charges": "+1/-1", "above_valence_band_eV": 1.36, "below_conduction_band_eV": 2.73}, {"charges": "-1/-2", "above_valence_band_eV": null, "below_conduction_band_eV": null}, {"charges": "-2/-3", "above_valence_band_eV": 3.01, "below_conduction_band_eV": 1.08, "kind": "hole localised at the defect"}], "formation_energy_with_fermi_level_at_valence_band_top_eV": {"+1": null, "-1": 3.92, "-2": 5.74, "-3": 8.75}, "formation_energy_with_fermi_level_in_mid_gap_eV": 1.65, "growth_for_these_energies": {"favours_the_defect": "most", "chemical_potentials_from_elements_at_0_K_eV": {"Na": -2.65, "Te": -0.97}, "in_equilibrium_with": ["solid Na₂TeO₃ from the Materials Project", "solid NaTeO₃ (structure by analogy)"]}, "opposite_growth": {"chemical_potentials_from_elements_at_0_K_eV": {"Na": -2.44, "Te": 0.0}, "in_equilibrium_with": ["elemental Te", "solid Na₂Te₄O₉ from the Materials Project"], "adds_to_formation_energy_eV": 0.76}, "unpaired_electrons": {"+1": null, "-1": 0, "-2": 1, "-3": 0}}, "structure": {"cell": {"a": 23.513, "b": 4.894, "c": 9.741, "beta": 102.63}, "sites": [["Na", "8f", 0.0511, 0.0174, 0.4111], ["Na", "8f", 0.1709, 0.0068, 0.706], ["Te", "8f", 0.06, 0.4954, 0.1779], ["Te", "8f", 0.1896, 0.4114, 0.4537], ["O", "8f", 0.046, 0.47, 0.861], ["O", "8f", 0.0523, 0.1194, 0.1549], ["O", "8f", 0.1459, 0.4958, 0.248], ["O", "8f", 0.1475, 0.0989, 0.4621], ["O", "8f", 0.2469, 0.252, 0.3654]], "relaxed_in": "r²SCAN", "starting_structure": "a measured one from the Crystallography Open Database"}, "ground_state": {"method": "r²SCAN", "program": "our DFT code", "energy_above_hull_meV_per_atom": 0, "magnetic_order": "none"}, "notes_on_the_results": {"notes": ["Charges from +1 to −3 were calculated, in a supercell of 72 atoms whose images lie 9.8 Å apart. There, at one mean-value k-point, away from Γ, VASP relaxed 17 defect structures with PBEsol, and then, with r²SCAN, the best at each charge that the defect held. A relaxation stops, often at its first step in the second functional, once it is predicted to gain under 4 meV more in the first or 8 meV in the second, and that gain is counted. One that runs out of steps may have up to 50 meV left. The size correction (after Kumagai and Oba) uses a static permittivity of 6 to 40 by axis. Of two sites it is on the one that is lowest at a charge of −3, by 0.12 eV in PBEsol. Its other charges were started only there, and on another site its levels may differ.", "Aligned by the mean electrostatic potential, HSE06's valence-band top lies 0.48 eV below r²SCAN's, and its conduction-band bottom 0.26 eV above r²SCAN's, whose gap is 3.35 eV with the supercell's settings. These values leave out spin–orbit coupling, which narrows the ground state's gap by 0.04 eV. Unless it is said below, a deep level stays put while those edges move, so its depth changes by that edge's shift.", "The formation energies and levels are from single points in our DFT code with r²SCAN, at the same k-point, on the structures that VASP relaxed: the perfect cell's and the defect's at charges of +1, 0, −1, −2 and −3, and also as the trapped hole distorts it. The elements' energies are our DFT code's too, as the chemical potentials are. The structures, the spins, the orbitals that decide which states count and the relaxation that follows a capture are VASP's. So are r²SCAN's own gap and band edges above, and the energy by which the perfect crystal traps a carrier, which therefore compares only roughly with the energies here.", "The level (+1/−1) is where those two charges cross, but the charge 0 may be stable between them, since its hole might trap itself in so polar a crystal, and no distortion that would trap it was calculated. The charge of +1 may not be stable at all, since the state at a charge of 0 may lie lower. The level (−1/−2) isn't settled, since if the localised hole comes out too deep, it comes out too near the valence band. The crossing (−1/−3) doesn't depend on that, and lies 2.42 eV above the valence-band top. At the level (−2/−3) the hole is localised on a pair of O that were 4.09 Å apart. Its energy is taken from the orbital that it empties, in the distorted cell with that orbital filled, since r²SCAN would spread it out, and moves with the valence-band top from r²SCAN to HSE06. In our tests holes that spread this far over their neighbours came out 0.2 to 0.3 eV too deep in a cell of the usual size.", "At a charge of −3, it has 4 O at 2.22 to 2.38 Å, where Te had 4 O at 1.86 to 2.44 Å, and lies 0.3 Å off the site, and one O atom has moved 0.8 Å away from the defect's site. At a charge of −1, it has 3 O at 2.18 to 2.42 Å, where Te had 4 O at 1.86 to 2.44 Å (of which 1 O is now 2.90 Å away), and one O atom has moved 1.2 Å away from the defect's site. At a charge of +1, it has 3 O at 2.19 to 2.35 Å, where Te had 4 O at 1.86 to 2.44 Å (of which 2 O are now 2.76 to 3.31 Å away), and lies 0.6 Å off the site, and 2 O atoms have moved 1.1 to 1.2 Å away from the defect's site. At a charge of −2 the defect has the localised hole. It is shared by two O, which close from 4.09 to 3.93 Å and hold 29% of its orbital each.", "The following capture's numbers are only for information, and aren't settled, since the carrier is loosely trapped, and in GaN such a one's emission came out 0.8 eV too low. At a charge of −2 the defect can capture an electron from the conduction-band bottom, which frees 1.08 eV. The atoms then move, by 2.9 amu^½ Å in mass-weighted distance, and give 0.91 eV to phonons, so the emission peaks at 0.17 eV. Of that relaxation, 0.37 eV is the correction for the cell's size, mostly for the ions' polarisation beyond it. The motion and its forces are only those within the cell. By the forces that set off that motion, the phonons' mean energy is 57 meV, and so the Huang–Rhys factor is 16. That makes the band 0.54 eV wide at half its height in the cold, and 0.60 eV at 300 K. The two states' parabolas cross 0.01 eV up, which is the classical barrier to capture without light. Any error in HSE06's gap passes into these energies.", "These further numbers aren't settled. A state at a charge of 0 isn't counted, since this method can't put a further, loosely held hole on the same footing as the trapped first one. If it is counted, then by r²SCAN's own states, at +1, 0, −1, −2 and −3, without the trapped one, the metastable (0/−1) lies 1.27 eV above the valence-band top.", "By this method a hole also traps itself in the perfect crystal, by 0.44 eV, so no more than the rest of its depth binds it to the defect.", "These numbers aren't settled, and are only for information. Counted from the valence-band top, the runs put the level (−1/−2) at 1.82 eV.", "O₂ is taken as no richer than at 1000 K and 1 bar, and all else is at 0 K. With the Fermi level less than 1.22 eV below the conduction-band bottom its energy is below zero, so it would form until it had pushed the Fermi level back.", "The size correction reaches 1.8 eV, so the energy at a charge of −3 is less sure. By this method, the last electron at a charge of −3 is bound hardly more deeply, if at all, than one that traps itself in the perfect crystal, which gains 0.99 eV with its self-interaction avoided. So it may belong or pass to the host, and that charge may not be stable. This Na has no valence electron left to give once the defect's charge is −3, so at −1 and +1 the further holes are on the host's atoms. Only the nearest neighbours are listed, so longer bonds may be left out. HSE06 often makes so wide a gap too narrow, by a few tenths of an eV or, in the widest, by over 2 eV, so levels may lie further from one edge or both than is given, and one just inside the true gap may be missed. The edges' error also passes into the formation energies of charged states, and of those with a shallow or localised carrier.", "At one or more charges, the potentials at the distant atoms, on which the correction for the supercell's size is aligned, disagree among themselves. So that correction is unusually uncertain there, and the values that it's likeliest to spoil aren't given.", "With two or more holes, this defect may have a lower structure than the search found, since two O atoms can then bond, and not every pair was tried. So the values that this is likeliest to change aren't given, and the others are for the structures that were found."]}, "run_times": {"this_property": ["Our DFT code, r²SCAN single point (36 atoms, 25 k-points): 34 s on 4 vCPUs (Intel Xeon Platinum 8259CL).", "Our DFT code, HSE06 single point with band energies (36 atoms, 10 k-points, bands at 4 k-points): 4.7 min on 16 vCPUs (Intel Xeon).", "Our DFT code, r²SCAN single point with band energies (36 atoms, 36 k-points, bands at 4 k-points): 36 s on 4 vCPUs (Intel Xeon 6975P-C).", "Our DFT code, r²SCAN DFPT Γ-point phonons, permittivity and Born charges with their ground state (36 atoms, 25 k-points, further k-points of its own for the field's response): 8 s on one H100 GPU.", "pydefect, finite-size charge corrections, 26 runs: 2 to 5 s each on 4 vCPUs, summing to 84 s.", "Our DFT code, r²SCAN single point, 7 runs (72 atoms, 1 k-point): from 44 s (charged cell) to 1.8 min (spin-polarised, charged cell) on 4 vCPUs (Intel Xeon), summing to 7.1 min.", "Our DFT code, r²SCAN single point with band energies (36 atoms, 36 k-points, bands at 12 k-points): 82 s on 4 vCPUs (Intel Xeon).", "Its runs, timed or not, include those on the perfect crystal, and any on an element, but not those behind its hull of competing phases."]}}